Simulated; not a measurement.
{"material": "amorphous SiO₂/largely crystalline HfO₂ with an oxide layer of 50% W and 50% Zr", "family": "dipole layers between amorphous silica and largely crystalline hafnia", "design": {"dopant": "W", "codopant": "Zr", "share": 50}, "added_cations_1e14_per_cm2": {"W": 3.63, "Zr": 3.63}, "method": "Learned potentials made this structure. NEP89 quenched the two films, and PET-MAD relaxed them, and then, with every mass set to 25 u, melted the middle of the stack at 5000 K, held it at 3200 K for 4.5 ps, cooled it to 1400 K in 9 ps and then to 100 K, and relaxed it. r²SCAN at 500 eV (PAW, Γ point, dipole correction) then relaxed it for up to 12 steps, towards 0.12 eV/Å. Atoms tagged 0 stayed where the potentials put them, and those tagged 2 moved as one body. The undoped stacks' and crystalline oxides' values were calculated beforehand in the DFT code, with the same PAW files. A threshold shift is the vacuum step of a blank, which is the same stack with a layer of HfO₂, less this stack's.", "check_against_measurements": "This method missed its check: for six elements, differences between mean shifts were 0.32 V off, where 0.25 was allowed and predicting no change gives 0.44. That supports a large change's direction, and not its size. The other quantities are unchecked. No measured shift was compared for W. No measured shift was compared for Zr.", "limits": "There is no silicon channel, gate metal or fixed charge, and the layer was put at the interface by hand. The potentials have no explicit long-range electrostatics. PET-MAD's energies favour large dipoles more than r²SCAN's do, so it probably exaggerates differences between layers. The slab's free faces can set its gap. The melt's height is fixed by an assumed volume for each oxide, which the added thickness mostly repeats.", "note": "This is one small glass. Its step scatters from glass to glass by 0.6 to 1.2 V, depending on the layer, so only the mean of many is a prediction. A state's shares are as the DFT code divides it among the atoms, and another division would give other shares.", "zero_of_the_shifts": "The blank only adds HfO₂ to HfO₂, which should shift nothing, yet its vacuum step lies 0.26 ± 0.05 V from that of the stack with no layer, for an unknown cause. So the zero of these shifts is unsure by about that much, and those from the blank were mostly more negative than the measured ones. This layer's mean shift is negative from the blank and positive from the stack with no layer, so the calculation doesn't show which way it moves a threshold.", "threshold_shift_of_all_cells_V": {"mean": -0.053, "standard_error": 0.065, "cells": 128, "mean_from_the_stack_with_no_layer": 0.211}, "r2SCAN": {"vacuum_step_hafnia_less_silica_eV": -1.298, "slab_gap_eV": 3.173, "highest_filled_state_shares": {"Si": 0.0, "O": 0.95, "Hf": 0.05, "Zr": 0.0, "W": 0.0}, "lowest_empty_state_shares": {"Si": 0.01, "O": 0.38, "Hf": 0.04, "Zr": 0.03, "W": 0.54}, "threshold_shift_V": -1.104, "largest_force_left_eV_per_angstrom": 0.089, "dopants": {"W": {"effective_coordination_number": 4.5, "oxygen_bond_angstrom": 1.821, "share_of_its_oxygens_on_Si": 0.28, "share_of_its_oxygens_on_Hf": 0.28}, "Zr": {"effective_coordination_number": 4.98, "oxygen_bond_angstrom": 2.074, "share_of_its_oxygens_on_Si": 0.16, "share_of_its_oxygens_on_Hf": 0.53}}, "Si_O_Si_bridges": 44, "oxygens_on_one_Si": 8, "O_O_bonds": 0}, "structure_from_the_learned_potentials": {"cell_angstrom": [10.5, 10.5, 30.0], "elements": "Si O O O O O Si Si Si O O Si O O O O Si O Si O O Si Si O O O Si O O Si O O Si Si O Si O Si O O Si Si Si O O O O O Si O O O O O O O O O Si O O O Si O Si O Si O O O Si O Hf Hf Hf O O O O O O O O O O O O Hf Hf Hf O O Hf Hf Hf O Hf Hf O Hf Hf O O O O O Hf O O O Hf Hf O Hf O O O Hf O Hf O O O O O O O O Hf O O O O O O Hf Hf Hf O Hf O O O O O Zr Zr O W W O Zr W O O O W O O O O O Zr O O O O O O O O O", "tags": "1110001011101001010110000001010001111000110010010101001010110110100101012222112221122111111211222121212111221111211122122111122222122121222111221111111111111111111111111111", "positions_angstrom": [[8.118, 5.78, 11.17], [8.762, 5.053, 9.884], [4.334, 10.067, 9.783], [1.648, 9.165, 5.638], [3.771, 7.743, 5.26], [7.476, 1.032, 5.901], [0.871, 10.082, 11.564], [8.667, 5.42, 8.314], [6.059, 4.292, 12.602], [0.867, 0.573, 12.842], [5.536, 3.855, 11.148], [5.131, 8.196, 6.047], [10.323, 8.933, 11.938], [7.151, 5.95, 8.194], [3.136, 3.356, 7.203], [6.87, 6.79, 10.843], [9.757, 3.975, 6.291], [7.564, 4.808, 12.356], [4.71, 3.02, 7.175], [3.444, 2.457, 10.682], [1.901, 4.213, 9.475], [0.182, 9.459, 6.254], [2.316, 7.725, 5.956], [6.136, 0.165, 7.923], [9.752, 8.157, 5.916], [8.655, 4.036, 7.48], [6.038, 0.501, 6.363], [2.372, 9.451, 11.412], [9.465, 2.635, 5.486], [2.374, 3.666, 10.934], [4.958, 1.707, 6.237], [1.26, 6.576, 5.537], [10.224, 6.617, 6.101], [3.789, 8.944, 10.814], [9.234, 4.974, 15.434], [5.021, 2.574, 10.295], [7.755, 8.493, 12.563], [5.891, 5.716, 7.205], [1.317, 1.88, 8.504], [0.708, 3.971, 7.008], [5.885, 10.48, 9.512], [2.006, 4.156, 13.208], [0.189, 0.71, 8.663], [9.818, 6.382, 7.673], [9.857, 7.419, 14.068], [0.458, 9.828, 7.83], [9.933, 0.17, 5.538], [6.046, 1.322, 10.448], [9.016, 1.282, 6.254], [1.219, 3.246, 12.04], [6.062, 6.858, 6.031], [0.27, 0.319, 10.235], [9.345, 1.273, 7.875], [4.539, 5.926, 8.097], [3.535, 7.597, 9.929], [2.402, 7.455, 7.566], [9.369, 6.592, 11.729], [9.585, 5.311, 5.363], [0.257, 0.733, 14.332], [2.984, 4.781, 11.997], [4.741, 8.423, 7.618], [5.049, 8.533, 11.818], [9.309, 7.921, 12.637], [5.104, 2.772, 8.719], [6.623, 8.314, 11.382], [5.697, 9.625, 5.54], [1.774, 3.389, 8.074], [10.129, 7.549, 16.515], [5.662, 4.224, 6.605], [5.192, 5.401, 13.498], [3.788, 7.325, 8.373], [6.879, 9.359, 10.15], [4.363, 4.512, 24.3], [7.863, 9.765, 24.319], [6.112, 1.848, 23.204], [7.863, 0.733, 22.926], [2.586, 7.369, 21.143], [1.056, 4.925, 19.339], [6.114, 8.47, 24.688], [4.364, 3.259, 22.716], [7.866, 8.514, 22.733], [2.761, 2.881, 17.371], [8.286, 2.085, 16.057], [6.11, 5.66, 24.733], [6.109, 0.414, 24.74], [4.406, 1.882, 19.01], [8.174, 2.145, 18.78], [2.384, 6.156, 18.158], [6.177, 0.895, 19.127], [4.263, 8.444, 20.608], [6.157, 7.708, 21.005], [4.363, 0.732, 22.918], [9.821, 6.053, 19.357], [9.616, 0.634, 19.37], [4.362, 9.766, 24.315], [0.862, 0.733, 22.919], [0.862, 4.514, 24.306], [7.749, 3.233, 20.566], [4.365, 8.512, 22.732], [4.56, 3.674, 18.06], [7.861, 4.512, 24.304], [9.408, 10.427, 17.307], [2.613, 0.416, 24.736], [0.841, 10.01, 18.916], [8.51, 7.673, 18.905], [2.35, 2.177, 20.963], [2.614, 7.102, 23.213], [9.609, 3.22, 24.679], [3.687, 7.658, 18.827], [0.688, 2.0, 19.017], [0.724, 3.323, 20.562], [1.032, 8.674, 20.612], [9.616, 8.473, 24.689], [8.033, 8.54, 20.657], [6.569, 0.399, 17.147], [9.537, 2.027, 21.015], [7.863, 5.988, 22.92], [9.612, 1.851, 23.208], [2.49, 7.893, 16.715], [9.614, 7.103, 23.214], [2.614, 5.661, 24.734], [9.795, 9.766, 20.866], [6.401, 1.799, 20.988], [9.691, 7.227, 21.079], [2.719, 9.918, 20.587], [2.614, 3.221, 24.671], [0.858, 3.26, 22.722], [9.614, 0.416, 24.74], [2.613, 1.849, 23.202], [7.862, 3.26, 22.719], [6.007, 7.76, 17.507], [9.612, 5.661, 24.734], [0.864, 5.985, 22.92], [8.595, 5.339, 17.874], [0.863, 8.511, 22.732], [7.71, 3.591, 17.265], [0.863, 9.767, 24.315], [6.113, 7.103, 23.212], [6.112, 3.218, 24.673], [2.537, 0.998, 19.259], [9.335, 4.531, 20.564], [6.483, 3.882, 19.07], [4.364, 5.985, 22.915], [2.613, 8.473, 24.686], [2.884, 10.415, 17.466], [2.359, 1.962, 15.736], [7.835, 7.311, 17.04], [4.211, 1.113, 15.378], [0.046, 6.068, 15.28], [5.356, 1.337, 14.017], [2.875, 3.334, 14.303], [4.306, 8.827, 17.331], [5.144, 6.131, 15.209], [4.036, 5.474, 16.451], [7.711, 10.211, 19.659], [6.719, 0.304, 14.421], [8.078, 0.219, 16.024], [0.53, 2.218, 14.897], [5.913, 3.53, 16.555], [4.733, 7.825, 15.14], [1.11, 5.327, 13.904], [3.707, 5.046, 19.077], [0.984, 9.151, 17.041], [6.843, 5.975, 15.682], [4.56, 0.679, 12.668], [5.006, 9.78, 19.208], [9.27, 0.165, 14.496], [7.814, 8.898, 15.83], [0.885, 7.443, 18.93], [1.237, 10.411, 15.412], [6.056, 2.998, 13.582], [1.199, 5.491, 16.569]]}, "structure_after_r2SCAN": {"cell_angstrom": [10.5, 10.5, 30.0], "elements": "Si O O O O O Si Si Si O O Si O O O O Si O Si O O Si Si O O O Si O O Si O O Si Si O Si O Si O O Si Si Si O O O O O Si O O O O O O O O O Si O O O Si O Si O Si O O O Si O Hf Hf Hf O O O O O O O O O O O O Hf Hf Hf O O Hf Hf Hf O Hf Hf O Hf Hf O O O O O Hf O O O Hf Hf O Hf O O O Hf O Hf O O O O O O O O Hf O O O O O O Hf Hf Hf O Hf O O O O O Zr Zr O W W O Zr W O O O W O O O O O Zr O O O O O O O O O", "tags": "1110001011101001010110000001010001111000110010010101001010110110100101012222112221122111111211222121212111221111211122122111122222122121222111221111111111111111111111111111", "positions_angstrom": [[8.177, 5.81, 11.18], [8.806, 5.088, 9.884], [4.358, 10.08, 9.786], [1.648, 9.165, 5.638], [3.771, 7.743, 5.26], [7.476, 1.032, 5.901], [0.909, 10.118, 11.545], [8.667, 5.42, 8.314], [6.088, 4.366, 12.561], [0.938, 0.622, 12.806], [5.573, 3.904, 11.111], [5.131, 8.196, 6.047], [10.341, 8.983, 11.886], [7.151, 5.95, 8.194], [3.136, 3.356, 7.203], [6.934, 6.822, 10.851], [9.757, 3.975, 6.291], [7.616, 4.808, 12.332], [4.71, 3.02, 7.175], [3.469, 2.495, 10.706], [1.907, 4.219, 9.473], [0.182, 9.459, 6.254], [2.316, 7.725, 5.956], [6.136, 0.165, 7.923], [9.752, 8.157, 5.916], [8.655, 4.036, 7.48], [6.038, 0.501, 6.363], [2.399, 9.467, 11.397], [9.465, 2.635, 5.486], [2.404, 3.714, 10.938], [4.958, 1.707, 6.237], [1.26, 6.576, 5.537], [10.224, 6.617, 6.101], [3.817, 8.952, 10.812], [9.334, 5.13, 15.366], [5.041, 2.603, 10.296], [7.79, 8.537, 12.558], [5.891, 5.716, 7.205], [1.317, 1.88, 8.504], [0.708, 3.971, 7.008], [5.902, 10.505, 9.514], [2.093, 4.249, 13.21], [0.189, 0.71, 8.663], [9.818, 6.382, 7.673], [9.948, 7.578, 14.06], [0.458, 9.828, 7.83], [9.933, 0.17, 5.538], [6.066, 1.349, 10.445], [9.016, 1.282, 6.254], [1.266, 3.334, 12.075], [6.062, 6.858, 6.031], [0.284, 0.349, 10.23], [9.345, 1.273, 7.875], [4.539, 5.926, 8.097], [3.553, 7.609, 9.928], [2.402, 7.455, 7.566], [9.413, 6.616, 11.779], [9.585, 5.311, 5.363], [0.338, 0.863, 14.283], [3.042, 4.848, 11.961], [4.741, 8.423, 7.618], [5.082, 8.54, 11.806], [9.35, 7.988, 12.624], [5.104, 2.772, 8.719], [6.66, 8.343, 11.377], [5.697, 9.625, 5.54], [1.774, 3.389, 8.074], [10.205, 7.689, 16.491], [5.662, 4.224, 6.605], [5.273, 5.528, 13.425], [3.788, 7.325, 8.373], [6.904, 9.386, 10.144], [4.437, 4.7, 24.248], [7.938, 9.953, 24.266], [6.187, 2.036, 23.151], [7.937, 0.921, 22.873], [2.656, 7.546, 21.081], [1.147, 5.131, 19.328], [6.189, 8.658, 24.635], [4.438, 3.447, 22.663], [7.941, 8.702, 22.68], [2.837, 3.079, 17.312], [8.375, 2.255, 16.028], [6.185, 5.847, 24.68], [6.184, 0.602, 24.687], [4.476, 2.064, 18.962], [8.251, 2.329, 18.737], [2.481, 6.332, 18.137], [6.25, 1.077, 19.067], [4.339, 8.618, 20.554], [6.233, 7.886, 20.954], [4.437, 0.92, 22.866], [9.898, 6.238, 19.284], [9.684, 0.817, 19.33], [4.437, 9.954, 24.262], [0.937, 0.921, 22.866], [0.937, 4.702, 24.253], [7.82, 3.416, 20.52], [4.44, 8.7, 22.679], [4.634, 3.854, 18.011], [7.936, 4.7, 24.251], [9.48, 10.612, 17.268], [2.687, 0.604, 24.684], [0.912, 10.199, 18.897], [8.581, 7.852, 18.848], [2.427, 2.375, 20.915], [2.689, 7.29, 23.16], [9.684, 3.408, 24.626], [3.789, 7.843, 18.769], [0.766, 2.187, 18.978], [0.792, 3.511, 20.513], [1.098, 8.853, 20.57], [9.69, 8.66, 24.636], [8.106, 8.717, 20.6], [6.642, 0.564, 17.094], [9.606, 2.215, 20.968], [7.938, 6.176, 22.868], [9.686, 2.039, 23.155], [2.573, 8.076, 16.67], [9.689, 7.291, 23.161], [2.689, 5.849, 24.681], [9.854, 9.946, 20.823], [6.478, 1.98, 20.935], [9.773, 7.404, 21.016], [2.785, 10.094, 20.561], [2.688, 3.408, 24.618], [0.933, 3.448, 22.669], [9.688, 0.603, 24.687], [2.687, 2.037, 23.149], [7.937, 3.448, 22.666], [6.1, 8.04, 17.433], [9.687, 5.848, 24.681], [0.939, 6.173, 22.867], [8.659, 5.522, 17.815], [0.938, 8.699, 22.679], [7.775, 3.77, 17.22], [0.937, 9.955, 24.262], [6.188, 7.291, 23.159], [6.186, 3.406, 24.62], [2.619, 1.174, 19.248], [9.399, 4.714, 20.477], [6.552, 4.049, 19.011], [4.439, 6.173, 22.862], [2.687, 8.661, 24.633], [2.921, 10.623, 17.419], [2.435, 2.061, 15.742], [7.9, 7.487, 16.984], [4.267, 1.172, 15.367], [0.151, 6.219, 15.247], [5.386, 1.417, 13.987], [2.99, 3.425, 14.282], [4.365, 9.039, 17.276], [5.191, 6.259, 15.142], [4.1, 5.622, 16.412], [7.773, 10.388, 19.614], [6.785, 0.429, 14.38], [8.159, 0.396, 15.972], [0.644, 2.35, 14.83], [5.986, 3.674, 16.504], [4.794, 7.949, 15.066], [1.253, 5.465, 13.902], [3.807, 5.231, 19.044], [1.039, 9.294, 17.038], [6.878, 6.129, 15.667], [4.609, 0.717, 12.647], [5.052, 9.988, 19.178], [9.325, 0.365, 14.435], [7.952, 9.071, 15.777], [0.966, 7.647, 18.86], [1.272, 10.53, 15.386], [6.038, 3.091, 13.561], [1.262, 5.659, 16.577]]}, "run_times": ["melt and quench of 2 cells with the learned potential PET-MAD, 64 runs (172 atoms): 2,809 to 6,011 s each on 4 vCPUs (AMD EPYC, Intel Xeon).", "r²SCAN relaxation, 128 runs (172 atoms): 131 to 934 s each on 16 vCPUs (AMD EPYC, Intel Xeon).", "HSE06 single point, 4 runs (172 atoms): 763 to 1,164 s each on 16 vCPUs (Intel Xeon)."]}